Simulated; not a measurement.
{"formula": "TaOs3Be8", "space_group": "P3m1", "property": "Bader charges", "method": {"name": "r²SCAN, with Bader's analysis of the density", "program": "our DFT code", "known_error": "In our tests on over 100 crystals, our DFT code's and VASP's mean charges of an element differed by 0.01 e in the median, and by about 0.3 e at most, in perchlorates, where our DFT code's match a calculation with all the electrons."}, "notes": ["Sites are numbered by element in the order of the structure's list, and are given only where an element's atoms differ by 0.05 e or more.", "A Bader charge is not an oxidation state: in a salt it's usually smaller, and in an alloy it also counts how the atoms share the space.", "Our own script averages the atoms' charges, and gives any maximum of the density on a bond between two like atoms of a non-metal or metalloid to those atoms.", "Electrons between the atoms, as in an electride, count as an atom's unless the density has a maximum there.", "The values leave out spin–orbit coupling."], "values": {"mean_charges_e": {"Ta": 1.06, "Os": -3.4, "Be": 1.39}, "charges_of_unlike_sites_e": {"Os1": -3.86, "Os2": -2.64, "Os3": -3.69, "Be1": 1.55, "Be2": 1.16, "Be3": 1.41, "Be4": 1.4}, "mean_basin_volumes_Å3": {"Ta": 13.1, "Os": 26.2, "Be": 2.5}, "electrons_outside_the_atoms_per_formula_unit": 2.01}, "structure": {"cell": {"a": 4.382, "c": 7.175}, "sites": [["Ta", "1a", 0, 0, 0], ["Os", "1a", 0, 0, 0.3689], ["Os", "1b", "1/3", "2/3", 0.4973], ["Os", "1b", "1/3", "2/3", 0.8839], ["Be", "1c", "2/3", "1/3", 0.4403], ["Be", "1c", "2/3", "1/3", 0.9323], ["Be", "3d", 0.4962, 0.5038, 0.1988], ["Be", "3d", 0.8348, 0.1652, 0.6783]], "relaxed_in": "r²SCAN", "starting_structure": "a calculated one from the Alexandria database"}, "ground_state": {"method": "r²SCAN", "program": "our DFT code", "energy_above_hull_meV_per_atom": 0, "magnetic_order": "none"}, "notes_on_the_results": {"notes": ["The density has maxima away from the nuclei, whose 2.01 electrons per formula unit belong to no atom.", "The basins leave out 6% of the cell, where the density is under 0.001 electrons per bohr³ or belongs to no atom."]}, "run_times": {"this_property": ["Our DFT code, r²SCAN single point with Bader charges (12 atoms, 847 k-points): 2.6 min on 4 vCPUs (Intel Xeon)."]}}